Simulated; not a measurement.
{"formula": "CuMnInSe3", "space_group": "Cm", "property": "effective masses", "method": {"name": "r²SCAN+rVV10 without spin–orbit coupling or phonons, as the bare bands' conductivity masses, averaged over each edge's carriers at 300 K", "program": "The DFT code and BoltzTraP2 26.3.1", "known_error": "We have no test on magnets, whose masses depend strongly on the functional."}, "notes": ["A carrier's mass is the harmonic mean over directions.", "The distance to the next band is the least at one k-point, among the states within 0.1 eV of the edge.", "Spin–orbit coupling on its heavy atoms can change the masses markedly.", "The moments are held in their order, which a real crystal may have lost at 300 K. Another order, even of nearly the same energy, can halve or double a heavy mass.", "Values are capped at 50 mₑ. A heavier mass is only rough, and the interpolation's noise can make it far too light.", "The remaining notes are on the crystal's structure and ground state.", "Without a U, the gap in r²SCAN+rVV10 of a compound with moments on an open d shell can be several times too narrow.", "r²SCAN+rVV10 can choose the wrong magnetic order, or give one to a crystal that really has none."], "caution": "Some of these results are doubtful; see the notes after them.", "values": {"electron_mass_mₑ": 0.17, "electron_masses_by_direction_mₑ": {"along b": 0.15, "at 20° from [10−1]": 0.16, "at 27° from the normal to the bc plane": 0.19}, "electron_density_of_states_mass_mₑ": 0.16, "effective_density_of_conduction_states_at_300_K_per_cm3": 1.5e+18, "distance_to_the_next_conduction_band_of_its_spin_eV": 0.88, "hole_mass_mₑ": 0.92, "hole_masses_by_direction_mₑ": {"along b": 0.35, "along c": 2.5, "normal to the bc plane": "over 50"}, "hole_density_of_states_mass_mₑ": 3.2, "effective_density_of_valence_states_at_300_K_per_cm3": 1.4e+20, "distance_to_the_next_valence_band_of_its_spin_eV": 0.09}, "structure": {"cell": {"a": 13.602, "b": 4.104, "c": 5.775, "beta": 115.13}, "sites": [["Cu", "2a", 0, 0, 0], ["Mn", "2a", 0.3407, 0, 0.3521], ["In", "2a", 0.6657, 0, 0.6893], ["Se", "2a", 0.1631, 0, 0.402], ["Se", "2a", 0.4975, 0, 0.7837], ["Se", "2a", 0.8455, 0, 0.1049]], "relaxed_in": "r²SCAN+rVV10", "starting_structure": "a calculated one, made by putting other elements into a structure from the Materials Project or the Crystallography Open Database and relaxing it with the learned potential PET-OMat"}, "ground_state": {"method": "r²SCAN+rVV10", "program": "dft", "energy_above_hull_meV_per_atom": 24, "magnetic_order": "antiferromagnetic"}, "notes_on_the_results": {"notes": ["Holes: 0.35 mₑ along b, 2.53 along c and 92 normal to the bc plane, with a harmonic mean of 0.92. Their density-of-states mass, with all bands and valleys, is 3.17 mₑ. At the edge's own wavevector, the next band of its spin lies 0.16 eV lower. Among the states within 0.1 eV of the edge, that vertical distance falls to about 0.09 eV.", "The gap of these bands, 0.59 eV, is well under HSE06's, 1.32, but HSE06 can overstate the gaps of such compounds, so either may be the nearer.", "The real crystal may be a metal, without these band edges.", "The magnetic cell is twice as large as the crystal's primitive cell. That folds the bands, so the next band can be the same one, brought from another wavevector."]}, "run_times": {"this_property": ["r²SCAN+rVV10 single point with band energies, 6 runs (12 atoms, 144 k-points, spin-polarised): from 28 s (bands at 1 k-point) to 2.2 min (bands at 320 k-points) on 16 vCPUs (AMD EPYC), summing to 9.0 min.", "BoltzTraP2, band interpolation and Boltzmann transport (12 atoms, 8 bands, 623 irreducible k-points): 10 s on 4 vCPUs (AMD EPYC).", "Together these used 2.4 vCPU-hours."]}}